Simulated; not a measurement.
{"formula": "MoN2", "space_group": "P6_3/mmc", "property": "phonon spectrum", "method": {"name": "harmonic phonons by finite displacements in r²SCAN", "program": "The DFT code for the forces and phonopy 4.13 for the interpolation, with our own scripts for the force constants and sums", "known_error": "In our tests of r²SCAN on insulators without moments, the highest optical frequency at Γ, without any longitudinal shift, was typically 1.3% from the measured one (91 crystals) and the entropy at 298 K 1.2% (62), with nine in ten within about 6 and 4%, but one soft polar mode was 30% too low."}, "notes": ["The force constants are from frozen waves at 8 distinct wavevectors, on a superlattice that is at least 11 Å across.", "The LO–TO splitting is from Born charges and ε∞ found by perturbation theory with r²SCAN.", "The sums over the modes are given whether or not the crystal survives to each temperature, and leave out anharmonicity and thermal expansion.", "An instability between the calculated wavevectors could be missed, as could a weak one to a uniform strain.", "The Debye temperature is that of a Debye spectrum with the same mean frequency, and can lie far from the usual one, which rests on the sound waves.", "The dispersion's lines are in the reciprocal axes of the conventional cell, and run from Γ up to the wave that doubles the primitive cell. A point with * is interpolated, which is least sure for the lowest branches, and can make a real mode imaginary. At ζ = 0 the longitudinal modes have their shift for that direction.", "The remaining notes are on the crystal's structure and ground state.", "The gap in r²SCAN is typically 20 to 30% too narrow, by our tests."], "structure": {"cell": {"a": 2.912, "c": 7.715}, "sites": [["Mo", "2c", "1/3", "2/3", 0.25], ["N", "4e", 0, 0, 0.0893]], "relaxed_in": "r²SCAN", "starting_structure": "a calculated one from the Open Quantum Materials Database"}, "values": {"has_imaginary_modes": false, "highest_frequency_cm-1": 1124, "optical_frequencies_at_gamma_cm-1": [160, 160, 362, 478, 478, 561, 561, 617, 617, 669, 669, 706, 772, 1121, 1124], "frequencies_at_zone_boundary_cm-1": {"A": [109, 109, 109, 109, 239, 239, 515, 515, 515, 515, 650, 650, 650, 650, 747, 747, 1122, 1122], "M": [230, 259, 267, 326, 339, 374, 515, 519, 522, 558, 605, 643, 650, 680, 688, 714, 1032, 1091], "L": [249, 249, 292, 292, 358, 358, 516, 516, 542, 542, 640, 640, 648, 648, 700, 700, 1064, 1064]}, "dispersion_cm-1": {"(ζ, 0, 0)": {"ζ = 0": [0, 0, 0, 160, 160, 362, 478, 478, 561, 562, 617, 617, 669, 669, 706, 772, 1121, 1124], "ζ = 1/8*": [82, 93, 141, 181, 204, 348, 486, 493, 560, 564, 620, 621, 662, 665, 711, 760, 1105, 1116], "ζ = 1/4": [154, 184, 220, 260, 275, 325, 503, 515, 550, 566, 623, 632, 655, 658, 717, 727, 1069, 1100], "ζ = 3/8*": [208, 248, 253, 315, 322, 344, 515, 522, 529, 562, 616, 644, 647, 670, 697, 717, 1041, 1092], "ζ = 1/2": [230, 259, 267, 326, 339, 374, 515, 519, 522, 558, 605, 643, 650, 680, 688, 714, 1032, 1091]}, "(ζ, ζ, 0)": {"ζ = 0": [0, 0, 0, 160, 160, 362, 478, 478, 561, 562, 617, 617, 669, 669, 706, 772, 1121, 1124], "ζ = 1/6*": [185, 212, 239, 284, 286, 317, 509, 519, 548, 561, 619, 639, 655, 658, 714, 716, 1057, 1095], "ζ = 1/4": [249, 287, 289, 301, 321, 350, 522, 525, 530, 542, 591, 659, 660, 661, 689, 697, 1024, 1085], "ζ = 1/3*": [259, 306, 306, 316, 351, 351, 525, 525, 526, 526, 570, 666, 671, 671, 676, 676, 1011, 1081], "ζ = 1/2": [230, 259, 267, 326, 339, 374, 515, 519, 522, 558, 605, 643, 650, 680, 688, 714, 1032, 1091]}, "(0, 0, ζ)": {"ζ = 0": [0, 0, 0, 160, 160, 362, 478, 478, 561, 561, 617, 617, 669, 669, 706, 774, 1121, 1124], "ζ = 1/8*": [30, 30, 63, 157, 157, 353, 481, 481, 557, 557, 621, 621, 668, 668, 710, 772, 1121, 1124], "ζ = 1/4*": [58, 58, 125, 146, 146, 327, 489, 489, 545, 545, 630, 630, 664, 664, 720, 767, 1122, 1124], "ζ = 3/8*": [85, 85, 130, 130, 184, 288, 501, 501, 530, 530, 640, 640, 658, 658, 733, 758, 1122, 1123], "ζ = 1/2": [109, 109, 109, 109, 239, 239, 515, 515, 515, 515, 650, 650, 650, 650, 747, 747, 1122, 1122]}}, "density_of_states": {"bin_width_cm-1": 100, "percent_of_modes": [0, 5, 16, 13, 1, 22, 25, 7, 0, 0, 10, 1]}, "mean_frequency_cm-1": 547, "mean_frequency_by_element_cm-1": {"Mo": 307, "N": 668}, "debye_temperature_of_the_mean_frequency_K": 1050, "widest_gap_cm-1": 237, "branch_groups": [{"branches": 6, "range_cm-1": [0, 374], "kinetic_energy_percent": {"Mo": 89, "N": 11}}, {"branches": 10, "range_cm-1": [478, 774], "kinetic_energy_percent": {"N": 93}}, {"branches": 2, "range_cm-1": [1011, 1124], "kinetic_energy_percent": {"N": 100}}], "zero_point_energy_meV_per_atom": 101.8, "vibrational_free_energy_meV_per_atom": {"50 K": 102, "100 K": 101, "200 K": 98, "298 K": 90, "600 K": 37, "1000 K": -85}, "vibrational_entropy_J_per_K_mol_atoms": {"50 K": 0.2, "100 K": 1.2, "200 K": 5.5, "298 K": 10.3, "600 K": 23.2, "1000 K": 34.7}, "isochoric_heat_capacity_J_per_K_mol_atoms": {"50 K": 0.5, "100 K": 3.2, "200 K": 9.7, "298 K": 14.7, "600 K": 21.3, "1000 K": 23.5}, "isochoric_specific_heat_at_298_K_J_per_g_K": 0.356, "mean_on_site_force_constant_N_per_m": {"Mo": 617, "N": 404}, "rms_displacement_along_one_axis_at_298_K_Å": {"Mo": 0.038, "N": 0.053}, "rms_displacement_along_one_axis_at_0_K_Å": {"Mo": 0.026, "N": 0.045}, "rms_displacement_by_axis_at_298_K_Å": {"Mo": {"c": 0.035, "perpendicular to c": 0.039}, "N": {"c": 0.046, "perpendicular to c": 0.056}}}, "ground_state": {"method": "r²SCAN", "program": "dft", "energy_above_hull_meV_per_atom": 32, "magnetic_order": "none"}, "notes_on_the_results": {"notes": ["The optical frequencies at Γ are without the shift of the longitudinal modes, which takes none above the highest.", "The zone's boundary is listed only where a wave doubles the cell. The softest mode there has 82% of its kinetic energy on Mo and 18% on N, and moves the atoms mostly perpendicular to c. Mo moves furthest."]}, "run_times": {"this_property": ["r²SCAN single point, 5 runs (6 atoms, 576 k-points): 7 to 20 s each on 4 vCPUs (AMD EPYC), summing to 79 s.", "r²SCAN single point, 20 runs: from 9 s (12 atoms, 288 k-points) to 29 s (24 atoms, 144 k-points) on 16 vCPUs (AMD EPYC), summing to 5.8 min.", "r²SCAN DFPT permittivity and Born charges with their ground state (6 atoms, 484 k-points, further k-points of its own for the field's response): 18 s on 4 vCPUs (AMD EPYC).", "phonopy, phonon spectrum and thermal properties from given force constants (6 atoms): 2 s on 4 vCPUs (Intel Xeon).", "phonopy, phonon density of states from given force constants (6 atoms): 2 s on 4 vCPUs (Intel Xeon).", "phonopy, phonon dispersion from given force constants (6 atoms): 2 s on 4 vCPUs (Intel Xeon).", "Together these used 1.7 vCPU-hours."]}}